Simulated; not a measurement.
{"formula": "Ba7SrTi8O24", "space_group": "I4mm", "property": "Raman spectrum", "method": {"name": "harmonic modes at Γ, from force constants, Born charges and Raman tensors by perturbation theory in r²SCAN, with Placzek's formula for a powder's areas at 532 nm and 300 K, off resonance", "program": "The DFT code, with our own scripts for the modes, their symmetries and their areas", "known_error": "In our tests on 40 insulators, half of 110 measured Raman lines were met within 1.4%, and nine in ten within 7%; none of those crystals had an imaginary mode at Γ."}, "notes": ["Strongest means of largest area. Widths aren't calculated, and a narrow line may stand taller.", "A mode whose frequency is imaginary or zero has no Raman strength.", "Only a few kinds of bond are examined in naming a mode's motion, so it may also stretch others.", "Polar modes are given at their transverse frequencies, with only the Raman area that is scattered within about 15 cm⁻¹ of those. Their longitudinal and oblique waves scatter at other frequencies, and are left out of the lines, the total and the shares.", "But for a few atoms, the crystal's cell is nearly 8 copies of a smaller one.", "The smaller cell's bands and phonon branches are folded into this one's zone, so a gap may be direct, or a state or mode lie at Γ, only by that folding.", "A negative frequency is an imaginary one.", "The remaining notes are on the crystal's structure and ground state.", "The gap in r²SCAN is typically 20 to 30% too narrow, by our tests."], "caution": "Some of these results are doubtful; see the notes after them.", "structure": {"cell": {"a": 7.928, "c": 16.353}, "sites": [["Ba", "2a", 0, 0, 0], ["Ba", "2a", 0, 0, 0.2486], ["Ba", "2a", 0, 0, 0.4981], ["Ba", "4b", 0, 0.5, 0.2488], ["Ba", "4b", 0, 0.5, 0.499], ["Sr", "2a", 0, 0, 0.7528], ["Ti", "8c", 0.2482, 0.2482, 0.6292], ["Ti", "8c", 0.2489, 0.2489, 0.8774], ["O", "8c", 0.2455, 0.2455, 0.7406], ["O", "8c", 0.2494, 0.2494, 0.9894], ["O", "8d", 0.2466, 0, 0.8671], ["O", "8d", 0.2481, 0, 0.6189], ["O", "8d", 0.251, 0, 0.1201], ["O", "8d", 0.2511, 0, 0.3679]], "relaxed_in": "r²SCAN", "starting_structure": "an ordered model of a disordered alloy, made by putting other elements into a structure from the Materials Project or the Crystallography Open Database and relaxing it with the learned potential PET-OMat"}, "values": {"lines_allowed_by_symmetry": 78, "strongest_line_cm-1": null, "strongest_line_percent_of_area": null, "strongest_line_efficiency_1e-9_per_cm_per_sr": null, "total_efficiency_1e-9_per_cm_per_sr": null, "lines": [{"frequency_cm-1": -118, "symmetry": "E", "area_percent_of_strongest": null, "kinetic_energy_and_motion": "O 55%, Ti 45%; stretches Ti–O"}, {"frequency_cm-1": -92, "symmetry": "E", "area_percent_of_strongest": null, "kinetic_energy_and_motion": "Ti 69%, O 28%; stretches Ti–O"}, {"frequency_cm-1": -59, "symmetry": "B2", "area_percent_of_strongest": null, "kinetic_energy_and_motion": "Ti 91%; stretches Ti–O"}, {"frequency_cm-1": -45, "symmetry": "B2", "area_percent_of_strongest": null, "kinetic_energy_and_motion": "Ti 92%; stretches Ti–O"}, {"frequency_cm-1": 97, "symmetry": "A1", "area_percent_of_strongest": null, "kinetic_energy_and_motion": "Sr 71%, Ba 26%"}, {"frequency_cm-1": 103, "symmetry": "B1", "area_percent_of_strongest": null, "kinetic_energy_and_motion": "Ba 95%"}, {"frequency_cm-1": 103, "symmetry": "A1", "area_percent_of_strongest": null, "kinetic_energy_and_motion": "Ba 92%"}, {"frequency_cm-1": 105, "symmetry": "A1", "area_percent_of_strongest": null, "kinetic_energy_and_motion": "Ba 99%"}, {"frequency_cm-1": 107, "symmetry": "B1", "area_percent_of_strongest": null, "kinetic_energy_and_motion": "Ba 95%"}, {"frequency_cm-1": 108, "symmetry": "E", "area_percent_of_strongest": null, "kinetic_energy_and_motion": "Ba 52%, Sr 46%"}, {"frequency_cm-1": 110, "symmetry": "E", "area_percent_of_strongest": null, "kinetic_energy_and_motion": "Ba 99%"}, {"frequency_cm-1": 111, "symmetry": "E", "area_percent_of_strongest": null, "kinetic_energy_and_motion": "Ba 85%"}, {"frequency_cm-1": 113, "symmetry": "E", "area_percent_of_strongest": null, "kinetic_energy_and_motion": "Ba 94%"}, {"frequency_cm-1": 119, "symmetry": "E", "area_percent_of_strongest": null, "kinetic_energy_and_motion": "Ba 78%, Ti 16%"}, {"frequency_cm-1": 123, "symmetry": "E", "area_percent_of_strongest": null, "kinetic_energy_and_motion": "Ba 65%, Sr 18%"}, {"frequency_cm-1": 127, "symmetry": "A1", "area_percent_of_strongest": null, "kinetic_energy_and_motion": "Ba 90%"}, {"frequency_cm-1": 134, "symmetry": "E", "area_percent_of_strongest": null, "kinetic_energy_and_motion": "Ba 83%"}, {"frequency_cm-1": 151, "symmetry": "A1", "area_percent_of_strongest": null, "kinetic_energy_and_motion": "Ba 88%"}, {"frequency_cm-1": 166, "symmetry": "A1", "area_percent_of_strongest": null, "kinetic_energy_and_motion": "Ba 41%, O 37%, Ti 21%"}, {"frequency_cm-1": 167, "symmetry": "B1", "area_percent_of_strongest": null, "kinetic_energy_and_motion": "O 100%"}, {"frequency_cm-1": 171, "symmetry": "E", "area_percent_of_strongest": null, "kinetic_energy_and_motion": "O 79%"}, {"frequency_cm-1": 174, "symmetry": "E", "area_percent_of_strongest": null, "kinetic_energy_and_motion": "O 42%, Ba 33%, Ti 24%"}, {"frequency_cm-1": 185, "symmetry": "B1", "area_percent_of_strongest": null, "kinetic_energy_and_motion": "O 99%"}, {"frequency_cm-1": 190, "symmetry": "E", "area_percent_of_strongest": null, "kinetic_energy_and_motion": "O 73%, Ti 25%"}, {"frequency_cm-1": 203, "symmetry": "E", "area_percent_of_strongest": null, "kinetic_energy_and_motion": "O 46%, Ti 36%, Ba 17%"}, {"frequency_cm-1": 208, "symmetry": "A1", "area_percent_of_strongest": null, "kinetic_energy_and_motion": "O 88%"}, {"frequency_cm-1": 211, "symmetry": "E", "area_percent_of_strongest": null, "kinetic_energy_and_motion": "O 49%, Ti 37%"}, {"frequency_cm-1": 229, "symmetry": "A1", "area_percent_of_strongest": null, "kinetic_energy_and_motion": "Ti 51%, O 47%"}, {"frequency_cm-1": 235, "symmetry": "B1", "area_percent_of_strongest": null, "kinetic_energy_and_motion": "O 89%"}, {"frequency_cm-1": 239, "symmetry": "A1", "area_percent_of_strongest": null, "kinetic_energy_and_motion": "O 86%"}, {"frequency_cm-1": 240, "symmetry": "B1", "area_percent_of_strongest": null, "kinetic_energy_and_motion": "O 91%"}, {"frequency_cm-1": 249, "symmetry": "B2", "area_percent_of_strongest": null, "kinetic_energy_and_motion": "O 83%, Ti 17%"}, {"frequency_cm-1": 252, "symmetry": "B2", "area_percent_of_strongest": null, "kinetic_energy_and_motion": "Ti 58%, O 42%"}, {"frequency_cm-1": 255, "symmetry": "B2", "area_percent_of_strongest": null, "kinetic_energy_and_motion": "Ti 82%, O 18%"}, {"frequency_cm-1": 275, "symmetry": "E", "area_percent_of_strongest": null, "kinetic_energy_and_motion": "O 77%, Ti 18%"}, {"frequency_cm-1": 278, "symmetry": "B2", "area_percent_of_strongest": null, "kinetic_energy_and_motion": "O 95%"}, {"frequency_cm-1": 288, "symmetry": "B1", "area_percent_of_strongest": null, "kinetic_energy_and_motion": "O 83%, Ti 16%"}, {"frequency_cm-1": 293, "symmetry": "B1", "area_percent_of_strongest": null, "kinetic_energy_and_motion": "O 84%, Ti 15%"}, {"frequency_cm-1": 294, "symmetry": "A1", "area_percent_of_strongest": null, "kinetic_energy_and_motion": "O 66%, Ti 32%"}, {"frequency_cm-1": 299, "symmetry": "B1", "area_percent_of_strongest": null, "kinetic_energy_and_motion": "O 79%, Ti 20%"}, {"frequency_cm-1": 301, "symmetry": "A1", "area_percent_of_strongest": null, "kinetic_energy_and_motion": "O 73%, Ti 26%"}, {"frequency_cm-1": 302, "symmetry": "E", "area_percent_of_strongest": null, "kinetic_energy_and_motion": "O 99%"}, {"frequency_cm-1": 320, "symmetry": "B1", "area_percent_of_strongest": null, "kinetic_energy_and_motion": "O 99%"}, {"frequency_cm-1": 335, "symmetry": "E", "area_percent_of_strongest": null, "kinetic_energy_and_motion": "O 99%"}, {"frequency_cm-1": 344, "symmetry": "E", "area_percent_of_strongest": null, "kinetic_energy_and_motion": "O 93%"}, {"frequency_cm-1": 347, "symmetry": "A1", "area_percent_of_strongest": null, "kinetic_energy_and_motion": "Ti 55%, O 45%"}, {"frequency_cm-1": 349, "symmetry": "E", "area_percent_of_strongest": null, "kinetic_energy_and_motion": "O 98%"}, {"frequency_cm-1": 350, "symmetry": "E", "area_percent_of_strongest": null, "kinetic_energy_and_motion": "O 97%"}, {"frequency_cm-1": 357, "symmetry": "E", "area_percent_of_strongest": null, "kinetic_energy_and_motion": "O 82%, Ti 17%"}, {"frequency_cm-1": 361, "symmetry": "E", "area_percent_of_strongest": null, "kinetic_energy_and_motion": "O 79%, Ti 20%"}, {"frequency_cm-1": 399, "symmetry": "A1", "area_percent_of_strongest": null, "kinetic_energy_and_motion": "O 85%"}, {"frequency_cm-1": 399, "symmetry": "B1", "area_percent_of_strongest": null, "kinetic_energy_and_motion": "O 79%, Ti 20%"}, {"frequency_cm-1": 400, "symmetry": "E", "area_percent_of_strongest": null, "kinetic_energy_and_motion": "Ti 80%, O 20%"}, {"frequency_cm-1": 402, "symmetry": "B1", "area_percent_of_strongest": null, "kinetic_energy_and_motion": "O 80%, Ti 20%"}, {"frequency_cm-1": 403, "symmetry": "A1", "area_percent_of_strongest": null, "kinetic_energy_and_motion": "O 82%, Ti 18%"}, {"frequency_cm-1": 417, "symmetry": "B2", "area_percent_of_strongest": null, "kinetic_energy_and_motion": "O 96%; stretches Ti–O"}, {"frequency_cm-1": 423, "symmetry": "B2", "area_percent_of_strongest": null, "kinetic_energy_and_motion": "O 96%; stretches Ti–O"}, {"frequency_cm-1": 428, "symmetry": "E", "area_percent_of_strongest": null, "kinetic_energy_and_motion": "O 81%, Ti 19%"}, {"frequency_cm-1": 441, "symmetry": "A1", "area_percent_of_strongest": null, "kinetic_energy_and_motion": "O 100%"}, {"frequency_cm-1": 449, "symmetry": "E", "area_percent_of_strongest": null, "kinetic_energy_and_motion": "Ti 68%, O 30%"}, {"frequency_cm-1": 452, "symmetry": "E", "area_percent_of_strongest": null, "kinetic_energy_and_motion": "O 97%; stretches Ti–O"}, {"frequency_cm-1": 477, "symmetry": "A1", "area_percent_of_strongest": null, "kinetic_energy_and_motion": "O 99%"}, {"frequency_cm-1": 477, "symmetry": "E", "area_percent_of_strongest": null, "kinetic_energy_and_motion": "O 97%; stretches Ti–O"}, {"frequency_cm-1": 494, "symmetry": "A1", "area_percent_of_strongest": null, "kinetic_energy_and_motion": "O 79%, Ti 20%"}, {"frequency_cm-1": 504, "symmetry": "B2", "area_percent_of_strongest": null, "kinetic_energy_and_motion": "O 92%; stretches Ti–O"}, {"frequency_cm-1": 508, "symmetry": "A1", "area_percent_of_strongest": null, "kinetic_energy_and_motion": "O 54%, Ti 45%"}, {"frequency_cm-1": 510, "symmetry": "B1", "area_percent_of_strongest": null, "kinetic_energy_and_motion": "O 56%, Ti 43%"}, {"frequency_cm-1": 514, "symmetry": "B1", "area_percent_of_strongest": null, "kinetic_energy_and_motion": "O 58%, Ti 41%"}, {"frequency_cm-1": 514, "symmetry": "A1", "area_percent_of_strongest": null, "kinetic_energy_and_motion": "O 57%, Ti 42%"}, {"frequency_cm-1": 540, "symmetry": "E", "area_percent_of_strongest": null, "kinetic_energy_and_motion": "O 79%, Ti 21%; stretches Ti–O"}, {"frequency_cm-1": 548, "symmetry": "E", "area_percent_of_strongest": null, "kinetic_energy_and_motion": "O 80%, Ti 19%; stretches Ti–O"}, {"frequency_cm-1": 549, "symmetry": "A1", "area_percent_of_strongest": null, "kinetic_energy_and_motion": "O 97%; stretches Ti–O"}, {"frequency_cm-1": 579, "symmetry": "B2", "area_percent_of_strongest": null, "kinetic_energy_and_motion": "O 65%, Ti 35%; stretches Ti–O"}, {"frequency_cm-1": 725, "symmetry": "E", "area_percent_of_strongest": null, "kinetic_energy_and_motion": "O 94%; stretches Ti–O"}, {"frequency_cm-1": 734, "symmetry": "B2", "area_percent_of_strongest": null, "kinetic_energy_and_motion": "O 100%; stretches Ti–O"}, {"frequency_cm-1": 736, "symmetry": "E", "area_percent_of_strongest": null, "kinetic_energy_and_motion": "O 93%; stretches Ti–O"}, {"frequency_cm-1": 766, "symmetry": "A1", "area_percent_of_strongest": null, "kinetic_energy_and_motion": "O 80%, Ti 20%; stretches Ti–O"}, {"frequency_cm-1": 785, "symmetry": "B2", "area_percent_of_strongest": null, "kinetic_energy_and_motion": "O 95%; stretches Ti–O"}], "optical_modes_by_where_symmetry_allows_them": {"Raman": "14B1 + 12B2", "Raman and infrared": "21A1 + 31E", "neither Raman nor infrared": "8A2"}, "mean_electronic_permittivity": 5.46}, "ground_state": {"method": "r²SCAN", "program": "dft", "energy_above_hull_meV_per_atom": 4, "magnetic_order": "none"}, "notes_on_the_results": {"notes": ["By the unsettled areas, the line of largest area above 50 cm⁻¹, at 347 cm⁻¹ and of symmetry A1, has an efficiency of 515 × 10⁻⁹ per cm and steradian, and 22% of the area of all the transverse lines above 50 cm⁻¹. Together, they have 2390 × 10⁻⁹ per cm and steradian.", "The line at 549 cm⁻¹ is 67% as strong as the strongest, so the calculation's error could make them change places.", "No strongest line or area counts as a value, since the structure is unstable as calculated.", "In the vibration at 347 cm⁻¹, with the largest move of an atom taken as 0.1 Å, the first-order changes of length include −0.02 to +0.12 Å for Ti–O (1.82 to 2.00 Å long, and changing most at 1.83), −0.06 to +0.06 Å for Sr–O (2.70 to 2.94 Å long, and changing most at 2.94) and −0.07 to +0.07 Å for Ba–O (2.77 to 2.95 Å long, and changing most at 2.89).", "With a least direct gap of only 2.24 eV in r²SCAN, the Raman strengths are rough, and in our test a gap of 1.2 eV gave ZnO the wrong strongest line. They grow fast as a gap narrows, so any error in the gap shows in them, and a laser of 2.33 eV that is near the real gap, or above it, gives other strengths, by resonance.", "An imaginary frequency means that in r²SCAN the crystal would distort along that vibration. Moving the atoms along the vibration at 118i cm⁻¹ would lower the space group to Cm, or further, depending on how its components are combined.", "An imaginary mode, A2 at 41i cm⁻¹, isn't Raman-active, and so isn't among the lines.", "Its harmonic spectrum, by frozen waves, has a mode of 118i cm⁻¹ at Γ, so the crystal may distort at 0 K, and all of this is for the undistorted structure."]}, "run_times": {"this_property": ["r²SCAN DFPT Γ-point phonons, permittivity and Born charges with their ground state (40 atoms, 32 k-points, further k-points of its own for the field's response): 7.0 min on 16 vCPUs (AMD EPYC).", "r²SCAN DFPT Raman tensors and χ⁽²⁾ with their ground state (40 atoms, 3×3×3 k-mesh, further k-points of its own for the field's response): 4.2 min on 16 vCPUs (AMD EPYC).", "Together these used 3.0 vCPU-hours."]}}